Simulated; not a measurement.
{"formula": "Fe3TiV2(PO4)6", "space_group": "P1", "property": "effective masses", "method": {"name": "r²SCAN+U without spin–orbit coupling or phonons, as the bare bands' conductivity masses, averaged over each edge's carriers at 300 K", "program": "The DFT code and BoltzTraP2 26.3.1"}, "notes": ["A carrier's mass is the harmonic mean over directions.", "The distance to the next band is the least at one k-point, among the states within 0.1 eV of the edge.", "A density-of-states mass is that of one band with both spins which would hold as many carriers.", "The moments are held in their order, which a real crystal may have lost at 300 K. Another order, even of nearly the same energy, can halve or double a heavy mass.", "Values are capped at 50 mₑ. A heavier mass is only rough, and the interpolation's noise can make it far too light.", "These masses can depend strongly on the U, and with the same U two codes differed by a quarter in one of our tests. Real carriers in such a crystal may hop as small polarons, which are left out.", "Coordinates of k are in the reciprocal axes of the conventional cell.", "The remaining notes are on the crystal's structure and ground state.", "In our tests on oxides, the gap in r²SCAN with a U missed measured ones by 0.5 eV on average, and was about as often too wide as too narrow.", "r²SCAN+U can choose the wrong magnetic order, or give one to a crystal that really has none.", "With a U, an order of the d orbitals can distort a crystal far more than it really does."], "caution": "Some of these results are doubtful; see the notes after them.", "values": {"electron_mass_mₑ": "over 50", "electron_masses_by_direction_mₑ": {"at 5° from [01−1]": "over 50", "at 7° from a": "over 50", "at 4° from [1−1−1]": "over 50"}, "electron_density_of_states_mass_mₑ": 11, "effective_density_of_conduction_states_at_300_K_per_cm3": 9.6e+20, "conduction_bottom_at": "zone-boundary point k = (0, 0, 0.5)", "distance_to_the_next_conduction_band_of_its_spin_eV": 0.69, "distance_to_the_conduction_bottom_of_the_other_spin_eV": 0.79, "hole_mass_mₑ": 39, "hole_masses_by_direction_mₑ": {"at 4° from a": 21, "at 11° from [01−1]": 42, "at 11° from [1−1−1]": "over 50"}, "hole_density_of_states_mass_mₑ": 11, "effective_density_of_valence_states_at_300_K_per_cm3": 9.1e+20, "valence_top_at": "zone-boundary point k = (0.5, 0.5, 0)", "distance_to_the_next_valence_band_of_its_spin_eV": 0.05, "distance_to_the_valence_top_of_the_other_spin_eV": 2.08}, "structure": {"cell": {"a": 8.386, "b": 8.403, "c": 8.433, "alpha": 61.19, "beta": 61.25, "gamma": 61.38}, "sites": [["Fe", "1a", 0, 0, 0], ["Fe", "1a", 0.2122, 0.2094, 0.2077], ["Fe", "1a", 0.7102, 0.7076, 0.7043], ["Ti", "1a", 0.4983, 0.4981, 0.4956], ["V", "1a", 0.3543, 0.353, 0.351], ["V", "1a", 0.8549, 0.853, 0.851], ["P", "1a", 0.105, 0.8094, 0.3991], ["P", "1a", 0.3078, 0.6058, 0.8964], ["P", "1a", 0.4027, 0.1037, 0.8083], ["P", "1a", 0.6077, 0.8997, 0.3046], ["P", "1a", 0.8122, 0.4021, 0.102], ["P", "1a", 0.8996, 0.3055, 0.604], ["O", "1a", 0.0404, 0.8448, 0.2419], ["O", "1a", 0.0979, 0.2879, 0.4496], ["O", "1a", 0.1071, 0.7623, 0.9014], ["O", "1a", 0.1785, 0.9629, 0.3555], ["O", "1a", 0.2459, 0.0363, 0.8452], ["O", "1a", 0.2621, 0.6076, 0.421], ["O", "1a", 0.2912, 0.4504, 0.0939], ["O", "1a", 0.3588, 0.177, 0.9609], ["O", "1a", 0.3611, 0.533, 0.7357], ["O", "1a", 0.4239, 0.2601, 0.6063], ["O", "1a", 0.4516, 0.0969, 0.2871], ["O", "1a", 0.4607, 0.6811, 0.8525], ["O", "1a", 0.5349, 0.7379, 0.3576], ["O", "1a", 0.604, 0.9451, 0.796], ["O", "1a", 0.6094, 0.4243, 0.2572], ["O", "1a", 0.6799, 0.8574, 0.4584], ["O", "1a", 0.7391, 0.3579, 0.5307], ["O", "1a", 0.7662, 0.904, 0.1069], ["O", "1a", 0.8022, 0.6021, 0.9412], ["O", "1a", 0.8493, 0.2453, 0.0357], ["O", "1a", 0.8554, 0.4586, 0.6782], ["O", "1a", 0.9026, 0.1061, 0.7626], ["O", "1a", 0.945, 0.7976, 0.5975], ["O", "1a", 0.9649, 0.3593, 0.1756]], "relaxed_in": "r²SCAN+U (U = 2.5 eV on Fe, 1.4 eV on Ti and 1 eV on V)", "starting_structure": "a calculated one from the Materials Project"}, "ground_state": {"method": "r²SCAN+U", "program": "dft", "energy_above_hull_meV_per_atom": 45, "magnetic_order": "ferrimagnetic", "kind_of_order_is_decided_in_this_method": false}, "notes_on_the_results": {"notes": ["Electrons, whose edge lies at the zone-boundary point k = (0, 0, 0.5): 51 mₑ at 5° from [01−1], 72 at 7° from a and 240 at 4° from [1−1−1], with a harmonic mean of 80. Their density-of-states mass, that of one band with both spins which would hold as many carriers as all their valleys do, is 11.4 mₑ. At the edge's own wavevector, the next band of its spin lies 0.75 eV higher. Among the states within 0.1 eV of the edge, that vertical distance falls to about 0.69 eV. The other spin's edge lies about 0.79 eV higher.", "Holes, whose edge lies at the zone-boundary point k = (0.5, 0.5, 0): 20.9 mₑ at 4° from a, 41.7 at 11° from [01−1] and 200 at 11° from [1−1−1], with a harmonic mean of 38.9. Their density-of-states mass, that of one band with both spins which would hold as many carriers as all their valleys do, is 11.0 mₑ. At the edge's own wavevector, the next band of its spin lies 0.14 eV lower. Among the states within 0.1 eV of the edge, that vertical distance falls to about 0.05 eV. The other spin's edge lies about 2.08 eV lower.", "HSE06 puts the conduction bottom at zone-boundary point k = (0, 0.5, 0.5), so the electrons' masses may differ from these.", "HSE06 puts the valence top at zone-boundary point k = (0, 0.5, 0.5), so the holes' masses may differ from these.", "The gap of these bands, 0.11 eV, is well under HSE06's, 1.18, but HSE06 can overstate the gaps of such compounds, so either may be the nearer.", "The real crystal may be a metal, without these band edges.", "The remaining notes are on the crystal's structure and ground state.", "The crystal's structure is within 0.1 Å of space group R3.", "The crystal's relaxation began in space group R3 with 36 atoms in the primitive cell, and didn't keep that symmetry.", "The magnetic order is undecided, since the lowest states are too close to rank with confidence."], "on_the_method": {"known_error": "We have no test on magnets or on bands as narrow as its electrons' and holes', whose masses depend strongly on the functional and the U, and whose real carriers often hop as small polarons."}}, "run_times": {"this_property": ["r²SCAN+U single point with band energies, 4 runs (36 atoms, 6×6×6 k-mesh, spin-polarised): from 3.9 min (bands at 63 k-points) to 8.4 min (bands at 320 k-points) on 16 vCPUs (AMD EPYC), summing to 23 min.", "BoltzTraP2, band interpolation and Boltzmann transport (36 atoms, 4 bands, 97 irreducible k-points): 4 s on 4 vCPUs (AMD EPYC).", "Together these used 6.1 vCPU-hours."]}}